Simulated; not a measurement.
{"formula": "ZnSe", "space_group": "F-43m", "property": "relaxed structure and ground state", "method": {"name": "r²SCAN+rVV10", "program": "dft", "in_general": "The crystal is relaxed with density functional theory in a plane-wave PAW code, using r²SCAN+rVV10, with spin. That is r²SCAN, a meta-GGA functional, with the nonlocal rVV10 term for dispersion forces. DFT starts from a learned potential's guess (PET-MAD or PET-OMat) where that lies near the starting structure, and from the starting structure too where the guess goes far. A few collinear magnetic orders are tried wherever a moment survives, and the relaxation keeps the starting symmetry unless such an order lowers it. All this is at 0 K, for perfectly ordered crystals, without zero-point energy, spin–orbit coupling or a Hubbard U."}, "structure": {"cell": {"a": 5.641}, "sites": [["Zn", "4a", 0, 0, 0], ["Se", "4c", 0.25, 0.25, 0.25]], "relaxed_in": "r²SCAN+rVV10", "starting_structure": "a measured one from the Crystallography Open Database", "before_relaxation": {"space_group": "F-43m", "cell": {"a": 5.668}, "sites": [["Zn", "4a", 0, 0, 0], ["Se", "4c", 0.25, 0.25, 0.25]]}}, "values": {"volume_Å3_per_atom": 22.43, "density_g_per_cm3": 5.34, "formation_energy_eV_per_atom": -0.828, "cohesive_energy_eV_per_atom": 3.02, "band_gap_eV": 1.88, "least_direct_gap_eV": 1.88, "magnetic_order": "none"}, "measured": ["Measured at an unlisted temperature: a = 5.668 Å (Wyckoff, Crystal Structures, volume 1, 1963; COD 9008857). The relaxed volume is 1.4% smaller."], "notes_on_the_results": {"notes": ["Relaxed ZnSe: space group F-43m, 2 atoms in the primitive cell, 22.43 Å³ per atom, 5.34 g/cm³", "Neighbours: Zn has 4 Se at 2.44 Å [ZnSe₄ tetrahedron]. Se has 4 Zn at 2.44 Å. The shortest Zn–Zn distance is 3.99 Å.", "Formation energy: −0.828 eV per atom, from hcp Zn (space group P6_3/mmc) and trigonal Se (space group P3_121).", "Magnetism: no moments survive from a start with parallel spins.", "Band gap (r²SCAN+rVV10): 1.88 eV, direct, at Γ."]}, "run_times": {"this_calculation": ["r²SCAN+rVV10 single point, 2 runs (2 atoms): 3 s (1,024 k-points) and 4 s (6×6×6 k-mesh, spin-polarised) on 4 vCPUs (Intel Xeon).", "r²SCAN+rVV10 relaxation (2 atoms, 6×6×6 k-mesh, 4 steps): 5 s on 4 vCPUs (Intel Xeon).", "r²SCAN+rVV10 single point with band energies, 2 runs (2 atoms, 6×6×6 k-mesh): 2 s (bands at 2 k-points) and 3 s (bands at 68 k-points) on 4 vCPUs (Intel Xeon).", "Together these used 68 vCPU-seconds."]}}